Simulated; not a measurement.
{"formula": "BiCo4O8", "space_group": "C2/m", "property": "relaxed structure and formation energy", "method": {"name": "r²SCAN+U (U = 2.3 eV on Co)", "program": "dft", "known_error": "On oxides and halides with a U in our tests, it missed measured formation enthalpies by 0.03 eV per atom and volumes by 1% on average. Its competing phases and elements may have used one too. Put on one zero, their energies agreed within 0.13 meV per atom in nine of ten, but about one magnetic run in fifty ended in another state."}, "notes": ["A learned potential took the relaxation's first steps, and DFT finished it. No distortion of lower symmetry was looked for, except any that an order of spins or orbitals brings, so the crystal may be unstable against one.", "The values with spin–orbit coupling rest on a further run, with no atom moved and the spins started along c. All the others leave it out. In our tests on four compounds of Pb, formation energies lay 0.12 eV per atom below measured enthalpies on average without the coupling, and 0.03 below with it.", "The hull is built from a list of measured and predicted phases of these elements, in the same method. Most of those were relaxed by a learned potential and then loosely by DFT, which in a few left the potential's cell as it was.", "The energies of the metals with a U, and of O₂, F₂ and Cl₂, each have a shift that is fitted to measured formation enthalpies.", "A label such as Co1 counts that element's sites, in the structure's order.", "The formation energy is relative to rhombohedral Bi, Co's fitted energy and O₂'s fitted energy.", "Our list of phases has no other structure of this formula, so none was compared.", "In our tests on oxides, the gap in r²SCAN with a U missed measured ones by 0.5 eV on average, and was about as often too wide as too narrow.", "r²SCAN+U can choose the wrong magnetic order, or give one to a crystal that really has none.", "With a U, an order of the d orbitals can distort a crystal far more than it really does."], "caution": "Some of these results are doubtful; see the notes after them.", "structure": {"cell": {"a": 9.718, "b": 5.641, "c": 6.44, "beta": 121.09}, "sites": [["Bi", "2a", 0, 0, 0], ["Co", "2c", 0, 0, 0.5], ["Co", "2d", 0, 0.5, 0.5], ["Co", "4f", 0.25, 0.25, 0.5], ["O", "4i", 0.2219, 0, 0.6711], ["O", "4i", 0.2695, 0, 0.3181], ["O", "8j", 0.0209, 0.2459, 0.3185]], "relaxed_in": "r²SCAN+U (U = 2.3 eV on Co)", "before_relaxation": {"source": "a calculated one from the Alexandria database", "space_group": "R-3m", "cell": {"a": 5.752, "c": 16.423}, "sites": [["Bi", "3a", 0, 0, 0], ["Co", "3b", 0, 0, 0.5], ["Co", "9d", 0.5, 0, 0.5], ["O", "6c", 0, 0, 0.2228], ["O", "18h", 0.1598, 0.8402, 0.1042]]}}, "values": {"formation_energy_eV_per_atom": -1.107, "energy_above_hull_meV_per_atom": 110, "band_gap_eV": 0.85, "gap_is_direct": false, "least_direct_gap_eV": 0.94, "density_g_per_cm3": 6.29, "volume_Å3_per_atom": 11.63, "magnetic_order": "ferromagnetic", "kind_of_order_is_decided_in_this_method": true, "net_moment_μB_per_formula_unit": 1.0, "formation_energy_with_spin_orbit_eV_per_atom": -1.068, "band_gap_with_spin_orbit_eV": 0.83, "dimensions_of_bonding": 3, "is_polar": false, "nearest_neighbours_Å": {"Co–O": 1.85, "Bi–O": 2.35}, "neighbours": {"Bi": "6 O (2 at 2.35 and 4 at 2.40 Å)", "Co1": "6 O (2 at 1.85 and 4 at 1.89 Å) [CoO₆ octahedron, angles 84 to 96°]", "Co2 and Co3": "6 O at 1.89 to 1.93 Å [CoO₆ octahedron, angles 83 to 97°]", "O1": "3 Co (1 at 1.85 and 2 at 1.89 Å)", "O2 and O3": "3 Co at 1.89 to 1.93 Å and 1 Bi at 2.35 to 2.40 Å"}, "shortest_distances_of_other_pairs_Å": {"Co–Co": 2.81, "Bi–Co": 3.19}, "lowest_mixture_of_other_formulas": [{"formula": "Co3O4", "space_group": "Fd-3m", "share_of_atoms": 0.718, "formation_energy_eV_per_atom": -1.309, "structure_is_from": "the Materials Project"}, {"formula": "BiO2", "space_group": "C2/c", "share_of_atoms": 0.231, "formation_energy_eV_per_atom": -1.199, "structure_is_from": "the Materials Project"}, {"formula": "O2", "share_of_atoms": 0.051}], "energy_above_that_mixture_meV_per_atom": 110}, "notes_on_the_results": {"notes": ["The crystal's relaxation began in space group R-3m with 13 atoms in the primitive cell, and didn't keep that symmetry.", "Through its 6 O, Bi shares edges with 6 Co, and corners with 6 Co. Through their 6 O, Co1 and Co3 each share edges with 2 Bi and 6 Co. Through its 6 O, Co2 shares edges with 6 Co, and corners with 6 Bi.", "Occupations of the d shells' natural orbitals, out of 1 for each spin, with U = 2.3 eV on Co: Co2, 0.99 × 3, 0.32 × 2 in both spins; Co1, majority 1.00 × 3, 0.55, 0.51 and minority 0.99 × 2, 0.46, 0.38, 0.23; Co3, 0.99 × 2, 0.98, 0.35, 0.33 in both spins.", "The electrons with a U may settle in several states, and this is the lowest that a search found in this cell. The orbitals with a U have less symmetry than the starting structure, and the atoms were free to follow.", "The band gap runs from the top of the valence bands at the zone-boundary point k = (1, 0, −0.5) in the majority spin to the bottom of the conduction bands at Γ in the other. The least direct gap within one spin lies at the zone-boundary point k = (1, 0, −0.5). Here k is in the reciprocal axes of the conventional cell."]}, "run_times": {"relaxation_and_ground_state": ["The learned potential PET-OMat, first guess at the structure, which DFT may not use (13 atoms): 11 s on 4 vCPUs (AMD EPYC).", "r²SCAN+U single point, 20 runs (13 atoms): from 10 s (5×5×5 k-mesh, light settings) to 1.7 min (4×4×4 k-mesh, spin-polarised) on 4 vCPUs, summing to 11 min.", "r²SCAN+U single point, 14 runs (spin-polarised): from 11 s (13 atoms, 192 k-points, light settings) to 2.0 min (52 atoms, 48 k-points, light settings) on 16 vCPUs (AMD EPYC), summing to 6.1 min.", "r²SCAN+U search for the lowest filling of the orbitals, 4 runs (13 atoms, 16 k-points, spin-polarised, light settings): 16 s to 7.4 min each on 4 vCPUs (AMD EPYC), summing to 17 min.", "r²SCAN+U relaxation, 2 runs (13 atoms, spin-polarised): 21 s (5×5×5 k-mesh, 5 steps) and 41 s (120 k-points, 7 steps) on 16 vCPUs (AMD EPYC).", "r²SCAN+U single point with band energies, 2 runs (13 atoms, 288 k-points, spin-polarised): 15 s (bands at 10 k-points) and 27 s (bands at 227 k-points) on 16 vCPUs (AMD EPYC).", "r²SCAN+U single point with band energies (13 atoms, 84 k-points, bands at 14 k-points, spin-polarised): 21 s on 4 vCPUs (Intel Xeon).", "r²SCAN+U+SOC single point with band energies (13 atoms, 84 k-points, bands at 14 k-points): 2.2 min on 16 vCPUs (Intel Xeon).", "Together these used 4.6 vCPU-hours."]}}